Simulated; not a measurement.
{"formula": "TlBiSnBr6", "space_group": "P4_2nm", "property": "electric field gradients and quadrupole couplings", "method": {"name": "r²SCAN+rVV10", "program": "dft", "known_error": "In our tests on 74 crystals, 83 quadrupole couplings of various elements lay typically 10% from the measured ones, and within 25% four times in five, though small ones can be far off."}, "notes": ["The gradients are for atoms at rest. Vzz is the tensor's principal value of largest size. A coupling is the size of eQVzz/h, for the isotope's tabulated quadrupole moment Q (Stone, IAEA, INDC(NDS)-0833, 2021, and for Bi arXiv:2503.19488). A site's number counts its element's sites in the structure's order. The gradients are calculated with harder PAW data than usual, which can change the gradients at elements other than Bi by about a tenth.", "Spin–orbit coupling is left out, which can move the gradients at and beside Tl, Bi and Sn. In our tests it moved some heavy elements' by next to nothing, and Bi's in Bi₂Se₃ by over half.", "The remaining notes are on the crystal's structure and ground state.", "Without spin–orbit coupling, the gap in r²SCAN+rVV10 of a compound of Pb, Bi or Po can be far wider than the real one, as it is in PbTe and Bi₂Te₃.", "With spin–orbit coupling a gap in r²SCAN+rVV10 is usually too narrow, so it needn't be nearer the real one than the gap without."], "caution": "Some of these results are doubtful; see the notes after them.", "structure": {"cell": {"a": 7.208, "c": 13.065}, "sites": [["Tl", "2a", 0, 0, 0], ["Bi", "2a", 0, 0, 0.3335], ["Sn", "2a", 0, 0, 0.6715], ["Br", "4c", 0.184, 0.184, 0.5017], ["Br", "4c", 0.21, 0.21, 0.1861], ["Br", "4c", 0.2214, 0.2214, 0.8236]], "relaxed_in": "r²SCAN+rVV10", "starting_structure": "a calculated one from the Alexandria database"}, "values": {"sites": {"Tl": {"Vzz_1e21_V_per_m2": -2.29, "asymmetry": 0.91}, "Bi": {"Vzz_1e21_V_per_m2": -8.65, "asymmetry": 0.64, "Vzz_axis": "at right angles to c (towards a neighbouring Br)", "isotope": "209Bi", "quadrupole_coupling_size_MHz": 88.2, "highest_NQR_line_MHz": 14.2}, "Sn": {"Vzz_1e21_V_per_m2": -2.24, "asymmetry": 0.76}, "Br1": {"Vzz_1e21_V_per_m2": -21.3, "asymmetry": 0.49, "isotope": "79Br", "quadrupole_coupling_size_MHz": 159, "highest_NQR_line_MHz": 82.7}, "Br2": {"Vzz_1e21_V_per_m2": 28.7, "asymmetry": 0.57, "isotope": "79Br", "quadrupole_coupling_size_MHz": 214, "highest_NQR_line_MHz": 113}, "Br3": {"Vzz_1e21_V_per_m2": 28.2, "asymmetry": 0.49, "isotope": "79Br", "quadrupole_coupling_size_MHz": 210, "highest_NQR_line_MHz": 109}}}, "ground_state": {"method": "r²SCAN+rVV10", "program": "dft", "energy_above_hull_meV_per_atom": 73, "magnetic_order": "none"}, "notes_on_the_results": {"notes": ["By Löwdin's projections, Bi's p orbital along the axis of Vzz holds 0.68 electrons, and the two across it 0.66 each on average. These counts move charge from anions to cations, so they compare only between sites with like neighbours, and to about 0.03 electron. In our tests an imbalance of under 0.2 electron followed the gradient poorly.", "Where the asymmetry is near 1, Vzz's sign and axis say little."]}, "run_times": {"this_property": ["r²SCAN+rVV10 single point with electric field gradients (18 atoms, 75 k-points, 800 eV cutoff): 60 s on 16 vCPUs (Intel Xeon).", "r²SCAN+rVV10 single point (18 atoms, 75 k-points): 25 s on 16 vCPUs (Intel Xeon).", "Together these used 23 vCPU-minutes."]}}